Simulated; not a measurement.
{"formula": "CaAg2GeF8", "space_group": "P2/m", "property": "Bader charges", "method": {"name": "r²SCAN, with Bader's analysis of the density", "program": "our DFT code", "known_error": "In our tests on over 100 crystals, our DFT code's and VASP's mean charges of an element differed by 0.01 e in the median, and by about 0.3 e at most, in perchlorates, where our DFT code's match a calculation with all the electrons."}, "notes": ["Sites are numbered by element in the order of the structure's list, and are given only where an element's atoms differ by 0.05 e or more.", "A Bader charge is not an oxidation state: in a salt it's usually smaller, and in an alloy it also counts how the atoms share the space.", "Our own script averages the atoms' charges, and gives any maximum of the density on a bond between two like atoms of a non-metal or metalloid to those atoms.", "The remaining notes are on the crystal's structure and ground state.", "r²SCAN puts Cu's and Ag's filled d levels too high, so such a compound's gap is typically 1 to 2 eV too narrow, and can close."], "structure": {"cell": {"a": 4.639, "b": 6.728, "c": 5.682, "beta": 93.51}, "sites": [["Ag", "2i", 0, 0.2645, 0], ["Ca", "1g", 0.5, 0, 0.5], ["Ge", "1h", 0.5, 0.5, 0.5], ["F", "2m", 0.119, 0, 0.2562], ["F", "2n", 0.1779, 0.5, 0.312], ["F", "4o", 0.3626, 0.3023, 0.6807]], "relaxed_in": "r²SCAN", "starting_structure": "a calculated one from the Alexandria database"}, "values": {"mean_charges_e": {"Ag": 0.81, "Ca": 1.71, "Ge": 2.79, "F": -0.76}, "charges_of_unlike_sites_e": {"F1": -0.79, "F2": -0.73, "F3": -0.76}, "mean_basin_volumes_Å3": {"Ag": 20.5, "Ca": 12.7, "Ge": 5.5, "F": 14.4}}, "ground_state": {"method": "r²SCAN", "program": "our DFT code", "energy_above_hull_meV_per_atom": 81, "magnetic_order": "none"}, "run_times": {"this_property": ["Our DFT code, r²SCAN single point with Bader charges (12 atoms, 224 k-points): 22 s on 4 vCPUs (AMD EPYC)."]}}